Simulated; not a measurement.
{"formula": "Cu4Al", "space_group": "P2_13", "property": "lattice thermal conductivity", "of": {"temperature_K": 300}, "method": {"name": "the phonons' Boltzmann equation with three-phonon, four-phonon and isotope scattering but none by electrons, and wave-like tunnelling between branches, on forces from r²SCAN", "program": "The DFT code, phono3py 4.13 and FourPhonon 1.3, with our own scripts for the force constants", "known_error": "In our test on six metals, against the lattice's part in published calculations that have the electrons' scattering, three came within 15% and three were about 2 to 4 times too high, and four carbides and nitrides that we checked for their high values were 4 to 9 times too high."}, "notes": ["The conductivity is a mean over directions, for the perfect lattice as it is at 0 K, whether or not that survives to this temperature.", "The force constants were fitted to the forces in 70 randomly displaced supercells, without the long-range forces of Born charges, which need a gap.", "In r²SCAN the crystal has no gap, or one of under 0.1 eV. Heat that electrons carry, which is most of a good metal's, is left out, and so is their scattering of phonons. In our test, InAs, InSb and black phosphorus, whose calculated gaps are under 0.1 eV, came within 13% of their measured conductivities. Cu, TiC and θ-TaN came within 15% of the lattice's part in published calculations that have that scattering, but W was 4 times as high. Al was about 2 to 3.5 times as high as published even without it.", "The strongest bonds set the cubic forces' share, which says little of a loosely held atom.", "The carriers' medians are weighted by the heat that each mode carries, and that of the free path needn't be the product of the other two. These medians follow whichever modes still carry the heat, so more scattering can raise them.", "Branches are counted from the lowest at each wavevector.", "The phonons' mesh has 343 wavevectors, and a listed mode's share of the heat is that of all its equivalent wavevectors together. The modes nearest Γ also stand for the longer waves that the mesh misses, so their shares, and those of the lowest frequencies, depend on the mesh.", "Tunnelling between branches is in the conductivity, and is left out of the shares of the heat and of the medians. Tunnelling isn't calculated again for any figure in grains, with one isotope or without four-phonon scattering.", "The grains' walls are taken to scatter every phonon.", "The heat capacity and the diffusivity too are the vibrations' alone.", "The supercells' electrons are smeared by 0.2 eV, which weakens any anomaly that comes from the Fermi surface.", "Wavevectors q are in the reciprocal axes of the conventional cell.", "The remaining notes are on the crystal's structure and ground state.", "A real form can lie above another if it is made at high pressure or temperature. DFT can also misrank two forms, as r²SCAN puts rutile above anatase, and hcp Co above bcc."], "caution": "The crystal's structure or ground state is in some doubt; see the notes after the results.", "structure": {"cell": {"a": 6.247}, "sites": [["Cu", "4a", 0.0587, 0.0587, 0.0587], ["Cu", "12b", 0.0493, 0.8748, 0.7023], ["Al", "4a", 0.6899, 0.6899, 0.6899]], "relaxed_in": "r²SCAN", "starting_structure": "a calculated one from the Materials Project"}, "values": {"conductivity_W_per_m_K": 2.0, "isotopically_pure_conductivity_W_per_m_K": 2.0, "conductivity_in_100_nm_grains_W_per_m_K": 1.6, "lattice_thermal_diffusivity_mm2_per_s": 0.64, "isochoric_heat_capacity_MJ_per_m3_K": 3.14, "heat_carriers": {"median_free_path_nm": 19, "median_speed_km_per_s": 2.5, "median_lifetime_ps": 6.0, "percent_of_heat_capacity_that_carries_half_the_heat": 0.4}, "frequency_below_which_heat_is_carried_cm-1": {"50%": 48, "90%": 121}, "percent_of_heat_by_frequency_cm-1": {"0 to 40": 40, "40 to 60": 25, "60 to 80": 11, "80 to 100": 5, "100 to 120": 7, "120 to 140": 4, "140 to 160": 2, "over 160": 4}, "percent_of_heat_by_branch": {"1": 26, "2": 20, "3": 27, "4": 2, "5": 5, "6": 2, "7 to 60": 19}, "modes_that_carry_the_most_heat": [{"branch": 3, "at": "q = (1/7, 0, 0)", "equivalent_wavevectors": 6, "frequency_cm-1": 39, "speed_km_per_s": 4.9, "lifetime_ps": 21, "percent_of_heat": 16.6}, {"branch": 3, "at": "q = (1/7, 1/7, 0)", "equivalent_wavevectors": 12, "frequency_cm-1": 57, "speed_km_per_s": 4.7, "lifetime_ps": 7.4, "percent_of_heat": 9.1}, {"branch": 1, "at": "q = (1/7, 0, 0)", "equivalent_wavevectors": 6, "frequency_cm-1": 22, "speed_km_per_s": 2.9, "lifetime_ps": 21, "percent_of_heat": 5.6}, {"branch": 1, "at": "q = (1/7, 1/7, 0)", "equivalent_wavevectors": 12, "frequency_cm-1": 26, "speed_km_per_s": 2.4, "lifetime_ps": 18, "percent_of_heat": 5.4}, {"branch": 2, "at": "q = (1/7, 0, 0)", "equivalent_wavevectors": 6, "frequency_cm-1": 23, "speed_km_per_s": 2.9, "lifetime_ps": 18, "percent_of_heat": 4.9}, {"branch": 2, "at": "q = (1/7, 1/7, 0)", "equivalent_wavevectors": 12, "frequency_cm-1": 31, "speed_km_per_s": 2.8, "lifetime_ps": 9.7, "percent_of_heat": 4.0}, {"branch": 1, "at": "q = (2/7, 1/7, 1/7)", "equivalent_wavevectors": 24, "frequency_cm-1": 46, "speed_km_per_s": 2.3, "lifetime_ps": 5.5, "percent_of_heat": 2.4}, {"branch": 2, "at": "q = (2/7, 1/7, 1/7)", "equivalent_wavevectors": 24, "frequency_cm-1": 50, "speed_km_per_s": 2.4, "lifetime_ps": 4.5, "percent_of_heat": 2.2}], "heat_capacity_weighted_anharmonic_linewidth_percent_of_frequency": 2.3, "cubic_forces_at_classical_thermal_displacements_percent_of_harmonic": 19, "four_phonon_percent_of_heat_carrying_phonons_scattering": 8, "tunnelling_percent_of_conductivity": 15}, "ground_state": {"method": "r²SCAN", "program": "dft", "energy_above_hull_meV_per_atom": 39, "magnetic_order": "none"}, "notes_on_the_results": {"notes": ["The conductivity would be 8% higher without four-phonon scattering, and unchanged in the relaxation-time approximation.", "Our own correction for the longest sound waves, which phono3py's mesh samples poorly, gives 16% of the conductivity.", "A separate calculation of its harmonic spectrum, by frozen waves, found no imaginary mode at its own wavevectors.", "The remaining notes are on the crystal's structure and ground state.", "Another structure of this formula, one built by analogy with a form of CuAu₃Al, in space group P2_1/m, lies 38 meV per atom below the crystal."]}, "run_times": {"this_property": ["Drawing of randomly displaced supercells: 2 s on 4 vCPUs (AMD EPYC).", "r²SCAN single point, 74 runs: from 89 s (60 atoms, 24 k-points) to 76 min (100 atoms, 48 k-points) on 16 vCPUs, summing to 8.9 h.", "phono3py and FourPhonon, phonon Boltzmann transport with three-phonon scattering and randomly sampled four-phonon processes, after a fit of force constants to given forces (20 atoms, 343 three-phonon q-points): 4.8 min on 16 vCPUs (AMD EPYC).", "Together these used 143 vCPU-hours."]}}